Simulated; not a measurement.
{"material": "amorphous SiO₂/largely crystalline HfO₂ with an oxide layer of 50% B and 50% Ca, at 10.9×10¹⁴ cations/cm²", "family": "thinner and thicker dipole layers between amorphous silica and largely crystalline hafnia", "design": {"dopant": "B", "codopant": "Ca", "share": 50, "cations": 12}, "added_cations_1e14_per_cm2": {"B": 5.44, "Ca": 5.44}, "method": "Learned potentials made this structure. NEP89 quenched the two films, and PET-MAD relaxed them, and then, with every mass set to 25 u, melted the middle of the stack at 5000 K, held it at 3200 K for 4.5 ps, cooled it to 1400 K in 9 ps and then to 100 K, and relaxed it. r²SCAN at 500 eV (PAW, Γ point, dipole correction) then relaxed it for up to 12 steps, towards 0.12 eV/Å. Atoms tagged 0 stayed where the potentials put them, and those tagged 2 moved as one body. The undoped stacks' and crystalline oxides' values were calculated beforehand in the DFT code, with the same PAW files. A threshold shift is the vacuum step of a blank, which is the same stack with a layer of HfO₂, less this stack's. The blank's layer has as many cations as this one. What HSE06 adds to the blank is taken from a blank with eight. No cell was tested for whether bonds still join the silica to the hafnia.", "check_against_measurements": "At this dose the method failed its check. With La, Al and Y, mean shifts from the blank were 0.37 V off, where predicting no shift gives 0.29, though the three came out in the measured order. From the stack with no layer, which wasn't the check's zero, they were 0.20 V off. The measured values were interpolated or scaled from other doses, and the other elements and quantities are unchecked at this one. No measured shift was compared for B. No measured shift was compared for Ca.", "limits": "There is no silicon channel, gate metal or fixed charge, and the layer was put at the interface by hand. The potentials have no explicit long-range electrostatics. PET-MAD's energies favour large dipoles more than r²SCAN's do, so it probably exaggerates differences between layers. The slab's free faces can set its gap. The melt's height is fixed by an assumed volume for each oxide, which the added thickness mostly repeats.", "note": "This is one small glass. Its step scatters from glass to glass by 0.6 to 1.2 V, depending on the layer, so only the mean of many is a prediction. A state's shares are as the DFT code divides it among the atoms, and another division would give other shares.", "zero_of_the_shifts": "The blank only adds HfO₂ to HfO₂, which should shift nothing, yet its vacuum step lies 0.41 ± 0.05 V from that of the stack with no layer, for an unknown cause. So the zero of these shifts is unsure by about that much, and those from the blank were mostly more negative than the measured ones.", "threshold_shift_of_all_cells_V": {"mean": -0.853, "standard_error": 0.074, "cells": 128, "mean_from_the_stack_with_no_layer": -0.443}, "r2SCAN": {"vacuum_step_hafnia_less_silica_eV": -1.111, "slab_gap_eV": 3.888, "highest_filled_state_shares": {"O": 0.95, "Si": 0.02, "Hf": 0.0, "B": 0.01, "Ca": 0.02}, "lowest_empty_state_shares": {"O": 0.39, "Si": 0.0, "Hf": 0.61, "B": 0.0, "Ca": 0.0}, "threshold_shift_V": -1.168, "largest_force_left_eV_per_angstrom": 0.242, "dopants": {"B": {"effective_coordination_number": 2.95, "oxygen_bond_angstrom": 1.374, "share_of_its_oxygens_on_Si": 0.41, "share_of_its_oxygens_on_Hf": 0.41}, "Ca": {"effective_coordination_number": 4.43, "oxygen_bond_angstrom": 2.33, "share_of_its_oxygens_on_Si": 0.61, "share_of_its_oxygens_on_Hf": 0.35}}, "Si_O_Si_bridges": 40, "oxygens_on_one_Si": 16, "O_O_bonds": 0}, "structure_from_the_learned_potentials": {"cell_angstrom": [10.5, 10.5, 30.0], "elements": "O O O Si O O Si O O Si Si Si O O Si Si O Si O Si O Si Si Si O O Si O Si O O O Si Si O O Si O O Si O O Si O O O O O O O O O O Si O Si Si O O Si O O O O O O O O Si O O O O Hf Hf O O O O O O O O Hf Hf O O Hf O O O Hf O O O O Hf Hf O O O O Hf O Hf O O O Hf O Hf Hf O O O O O Hf Hf Hf O O O Hf Hf O O Hf O Hf O O O Hf O Hf O O O O Hf O Hf O B O Ca Ca Ca O O O B B O Ca O B O O B Ca Ca O O O O B O O O", "tags": "011011110011110001000010000011011101011110111101000011001110011110001010212112212221211212111111112222111222212212111221122122111222221121122211111111111111111111111111111", "positions_angstrom": [[9.99, 1.163, 5.473], [6.581, 1.07, 11.157], [7.121, 6.651, 14.27], [6.334, 0.602, 7.263], [10.259, 8.276, 9.436], [8.72, 4.888, 13.13], [8.894, 5.386, 11.6], [8.636, 6.977, 11.605], [8.33, 4.993, 7.966], [7.31, 4.896, 9.23], [10.409, 1.557, 9.369], [3.311, 8.498, 11.803], [7.899, 9.368, 10.634], [0.529, 2.645, 10.396], [10.016, 8.405, 7.854], [2.273, 7.023, 7.083], [2.165, 5.665, 6.185], [5.192, 7.084, 9.71], [5.89, 4.426, 8.549], [10.462, 2.546, 6.262], [2.137, 4.033, 8.254], [7.879, 7.685, 6.04], [8.466, 5.737, 14.506], [8.198, 4.75, 6.349], [9.816, 9.944, 7.353], [5.176, 10.099, 6.711], [4.969, 8.501, 6.933], [7.59, 0.715, 6.244], [3.792, 2.034, 15.176], [6.714, 6.462, 9.639], [8.616, 7.689, 7.477], [5.107, 1.8, 14.263], [0.955, 3.942, 11.24], [8.562, 8.568, 11.836], [2.608, 6.528, 8.608], [7.961, 4.451, 10.623], [9.007, 10.452, 6.028], [10.184, 1.9, 14.107], [4.341, 5.679, 9.87], [7.532, 0.391, 10.112], [3.309, 9.992, 12.372], [3.49, 7.952, 6.488], [8.786, 0.016, 17.317], [4.657, 7.994, 10.997], [8.888, 1.268, 9.791], [2.301, 1.878, 14.331], [8.546, 9.016, 5.276], [1.19, 3.646, 12.785], [6.987, 0.029, 8.628], [0.841, 7.789, 7.132], [8.214, 6.169, 5.506], [1.482, 3.083, 5.901], [3.18, 7.489, 13.124], [0.961, 2.852, 14.182], [6.249, 7.796, 6.195], [5.566, 3.624, 7.15], [2.893, 5.134, 9.343], [9.7, 0.02, 18.685], [0.746, 0.172, 9.818], [2.477, 4.132, 6.67], [10.492, 2.224, 7.845], [3.896, 6.733, 15.228], [10.127, 9.204, 11.891], [1.937, 8.43, 10.89], [6.88, 5.667, 17.243], [5.664, 2.043, 7.463], [4.088, 3.887, 6.522], [4.992, 8.235, 8.522], [0.567, 9.187, 10.486], [6.736, 4.058, 6.102], [2.32, 4.596, 10.726], [9.41, 3.754, 5.919], [3.589, 0.426, 22.71], [8.696, 0.388, 20.541], [2.177, 5.683, 23.195], [2.44, 2.247, 21.03], [4.544, 1.151, 18.314], [8.798, 2.184, 24.675], [8.8, 9.18, 24.676], [10.344, 7.078, 19.346], [1.062, 0.433, 22.91], [6.313, 3.934, 22.91], [0.74, 9.184, 24.722], [6.465, 5.654, 19.42], [10.094, 0.432, 24.302], [1.34, 5.348, 17.161], [2.42, 7.551, 19.048], [2.178, 9.183, 23.195], [4.995, 2.16, 20.524], [8.799, 5.684, 24.677], [0.772, 2.972, 17.386], [8.913, 3.694, 20.655], [7.697, 2.128, 21.154], [7.042, 0.441, 19.29], [7.944, 5.655, 21.026], [5.145, 7.205, 18.917], [3.834, 7.517, 20.531], [6.297, 2.302, 18.606], [8.841, 7.427, 22.718], [3.548, 9.18, 24.668], [8.842, 0.428, 22.719], [0.739, 2.184, 24.723], [1.016, 9.146, 19.301], [4.858, 9.371, 20.294], [1.412, 5.735, 19.222], [6.314, 0.435, 22.91], [3.588, 3.93, 22.712], [1.06, 3.933, 22.907], [4.841, 7.433, 24.297], [2.444, 5.776, 21.016], [7.429, 9.184, 23.203], [2.176, 2.184, 23.195], [7.614, 9.129, 21.067], [5.987, 2.183, 24.723], [5.046, 5.694, 20.923], [6.417, 3.349, 16.738], [5.164, 4.135, 18.89], [4.841, 0.432, 24.295], [10.094, 3.932, 24.301], [1.197, 2.43, 19.286], [10.09, 1.965, 20.41], [1.063, 7.432, 22.909], [6.314, 7.434, 22.912], [3.956, 3.922, 20.595], [4.841, 3.932, 24.296], [5.988, 5.682, 24.724], [7.645, 7.391, 19.132], [6.27, 9.02, 18.772], [10.382, 5.138, 11.079], [7.428, 2.184, 23.202], [3.546, 2.181, 24.666], [3.548, 5.684, 24.667], [0.741, 5.682, 24.722], [10.093, 7.432, 24.301], [2.42, 9.181, 21.02], [8.914, 7.589, 20.684], [3.59, 7.428, 22.71], [7.95, 1.376, 17.073], [10.152, 9.25, 20.779], [8.838, 3.931, 22.719], [7.428, 5.684, 23.204], [5.988, 9.185, 24.723], [3.696, 0.55, 20.442], [0.098, 4.341, 19.813], [4.402, 0.275, 17.219], [3.63, 3.411, 15.938], [5.374, 0.226, 12.763], [9.007, 7.226, 17.278], [4.374, 5.144, 16.85], [1.056, 8.985, 15.017], [9.851, 10.289, 16.066], [7.666, 3.837, 19.13], [1.041, 4.073, 16.648], [4.171, 7.413, 14.129], [9.644, 6.583, 15.136], [1.218, 0.009, 13.487], [3.693, 0.672, 16.132], [6.695, 7.839, 13.774], [1.998, 0.476, 19.142], [0.529, 8.606, 17.292], [0.354, 9.318, 16.116], [1.496, 6.734, 15.137], [7.97, 2.223, 15.029], [7.837, 9.188, 17.325], [0.901, 4.085, 15.261], [5.023, 9.577, 17.322], [7.575, 8.759, 13.159], [7.094, 4.506, 16.574], [5.366, 8.175, 13.83], [2.585, 3.982, 19.107], [8.028, 4.497, 15.508]]}, "structure_after_r2SCAN": {"cell_angstrom": [10.5, 10.5, 30.0], "elements": "O O O Si O O Si O O Si Si Si O O Si Si O Si O Si O Si Si Si O O Si O Si O O O Si Si O O Si O O Si O O Si O O O O O O O O O O Si O Si Si O O Si O O O O O O O O Si O O O O Hf Hf O O O O O O O O Hf Hf O O Hf O O O Hf O O O O Hf Hf O O O O Hf O Hf O O O Hf O Hf Hf O O O O O Hf Hf Hf O O O Hf Hf O O Hf O Hf O O O Hf O Hf O O O O Hf O Hf O B O Ca Ca Ca O O O B B O Ca O B O O B Ca Ca O O O O B O O O", "tags": "011011110011110001000010000011011101011110111101000011001110011110001010212112212221211212111111112222111222212212111221122122111222221121122211111111111111111111111111111", "positions_angstrom": [[9.99, 1.163, 5.473], [6.671, 0.981, 11.194], [7.323, 6.588, 14.252], [6.334, 0.602, 7.263], [10.325, 8.269, 9.426], [8.826, 4.808, 13.048], [8.984, 5.333, 11.537], [8.745, 6.927, 11.531], [8.33, 4.993, 7.966], [7.31, 4.896, 9.23], [10.455, 1.527, 9.361], [3.393, 8.429, 11.812], [7.998, 9.31, 10.571], [0.596, 2.595, 10.391], [10.016, 8.405, 7.854], [2.273, 7.023, 7.083], [2.165, 5.665, 6.185], [5.233, 7.094, 9.702], [5.89, 4.426, 8.549], [10.462, 2.546, 6.262], [2.137, 4.033, 8.254], [7.879, 7.685, 6.04], [8.634, 5.618, 14.45], [8.198, 4.75, 6.349], [9.816, 9.944, 7.353], [5.176, 10.099, 6.711], [4.969, 8.501, 6.933], [7.59, 0.715, 6.244], [4.083, 1.988, 15.151], [6.746, 6.46, 9.635], [8.616, 7.689, 7.477], [5.422, 1.682, 14.277], [1.053, 3.878, 11.228], [8.671, 8.517, 11.773], [2.608, 6.528, 8.608], [8.002, 4.423, 10.589], [9.007, 10.452, 6.028], [10.468, 1.736, 14.004], [4.362, 5.707, 9.852], [7.594, 0.34, 10.102], [3.384, 9.872, 12.486], [3.49, 7.952, 6.488], [9.472, -0.064, 17.062], [4.756, 8.029, 10.977], [8.938, 1.228, 9.784], [2.589, 1.8, 14.314], [8.546, 9.016, 5.276], [1.363, 3.608, 12.768], [6.987, 0.029, 8.628], [0.841, 7.789, 7.132], [8.214, 6.169, 5.506], [1.482, 3.083, 5.901], [3.366, 7.287, 13.027], [1.206, 2.718, 14.123], [6.249, 7.796, 6.195], [5.566, 3.624, 7.15], [2.918, 5.135, 9.332], [10.289, 0.011, 18.519], [0.813, 0.145, 9.774], [2.477, 4.132, 6.67], [10.492, 2.224, 7.845], [4.171, 6.499, 15.096], [10.219, 9.161, 11.874], [2.029, 8.409, 10.877], [7.267, 5.543, 17.2], [5.664, 2.043, 7.463], [4.088, 3.887, 6.522], [4.992, 8.235, 8.522], [0.658, 9.173, 10.472], [6.736, 4.058, 6.102], [2.412, 4.543, 10.711], [9.41, 3.754, 5.919], [4.116, 0.454, 22.62], [9.244, 0.393, 20.392], [2.704, 5.711, 23.105], [2.942, 2.299, 20.937], [5.027, 1.15, 18.348], [9.324, 2.212, 24.584], [9.326, 9.208, 24.586], [10.864, 7.041, 19.358], [1.589, 0.462, 22.82], [6.84, 3.963, 22.82], [1.267, 9.212, 24.632], [6.96, 5.694, 19.353], [10.62, 0.461, 24.212], [1.618, 5.283, 17.066], [2.962, 7.527, 18.989], [2.705, 9.211, 23.105], [5.476, 2.209, 20.542], [9.325, 5.713, 24.587], [1.198, 2.892, 17.346], [9.437, 3.724, 20.574], [8.167, 2.141, 20.999], [7.615, 0.458, 19.109], [8.449, 5.686, 20.953], [5.681, 7.258, 18.814], [4.384, 7.561, 20.433], [6.73, 2.337, 18.876], [9.368, 7.456, 22.627], [4.075, 9.209, 24.578], [9.368, 0.456, 22.629], [1.266, 2.212, 24.633], [1.538, 9.144, 19.22], [5.397, 9.41, 20.157], [1.908, 5.739, 19.105], [6.841, 0.464, 22.819], [4.115, 3.958, 22.622], [1.587, 3.961, 22.817], [5.368, 7.461, 24.207], [2.95, 5.739, 20.924], [7.956, 9.212, 23.112], [2.703, 2.212, 23.104], [8.126, 9.169, 20.954], [6.514, 2.211, 24.633], [5.55, 5.774, 20.862], [6.827, 3.161, 16.871], [5.63, 4.176, 18.913], [5.368, 0.46, 24.205], [10.62, 3.96, 24.211], [1.697, 2.42, 19.209], [10.586, 1.969, 20.332], [1.59, 7.46, 22.819], [6.841, 7.463, 22.822], [4.382, 4.008, 20.531], [5.368, 3.961, 24.206], [6.515, 5.711, 24.634], [8.18, 7.388, 19.016], [6.84, 9.05, 18.604], [10.478, 5.071, 11.042], [7.955, 2.212, 23.112], [4.073, 2.209, 24.575], [4.075, 5.712, 24.576], [1.268, 5.71, 24.631], [10.62, 7.46, 24.211], [2.962, 9.207, 20.94], [9.408, 7.61, 20.6], [4.117, 7.457, 22.62], [8.718, 1.247, 16.644], [10.661, 9.278, 20.678], [9.365, 3.96, 22.629], [7.955, 5.712, 23.114], [6.514, 9.213, 24.633], [4.192, 0.546, 20.372], [0.639, 4.323, 19.763], [4.867, 0.333, 17.21], [3.97, 3.422, 15.806], [5.479, 0.07, 12.765], [9.556, 7.107, 17.2], [4.74, 5.078, 16.826], [1.632, 8.499, 14.98], [10.618, 10.041, 15.901], [8.171, 3.886, 19.079], [1.364, 3.99, 16.587], [4.378, 7.234, 14.025], [9.881, 6.395, 15.04], [1.322, -0.163, 13.75], [4.012, 0.716, 16.22], [6.869, 7.747, 13.729], [2.508, 0.469, 19.088], [1.084, 8.413, 17.314], [1.007, 8.971, 16.069], [1.81, 6.265, 14.767], [7.907, 2.099, 14.877], [8.466, 9.138, 17.192], [1.162, 3.95, 15.212], [5.586, 9.681, 17.184], [7.717, 8.693, 13.116], [7.43, 4.34, 16.581], [5.531, 8.054, 13.744], [3.088, 4.004, 18.953], [8.176, 4.343, 15.385]]}, "run_times": ["melt and quench of 2 cells with the learned potential PET-MAD, 64 runs (171 atoms): 2,069 to 6,524 s each on 4 vCPUs (AMD EPYC, Intel Xeon).", "r²SCAN relaxation, 128 runs (171 atoms): 123 to 849 s each on 16 vCPUs (AMD EPYC, Intel Xeon).", "HSE06 single point, 4 runs (171 atoms): 473 to 707 s each on 16 vCPUs (AMD EPYC)."]}